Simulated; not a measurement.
{"material": "amorphous SiO₂/largely crystalline HfO₂ with an oxide layer of 50% Be and 50% Ra", "family": "dipole layers between amorphous silica and largely crystalline hafnia", "design": {"dopant": "Ra", "codopant": "Be", "share": 50}, "added_cations_1e14_per_cm2": {"Be": 3.63, "Ra": 3.63}, "method": "Learned potentials made this structure. NEP89 quenched the two films, and PET-MAD relaxed them, and then, with every mass set to 25 u, melted the middle of the stack at 5000 K, held it at 3200 K for 4.5 ps, cooled it to 1400 K in 9 ps and then to 100 K, and relaxed it. r²SCAN at 500 eV (PAW, Γ point, dipole correction) then relaxed it for up to 12 steps, towards 0.12 eV/Å. Atoms tagged 0 stayed where the potentials put them, and those tagged 2 moved as one body. The undoped stacks' and crystalline oxides' values were calculated beforehand in the DFT code, with the same PAW files. A threshold shift is the vacuum step of a blank, which is the same stack with a layer of HfO₂, less this stack's.", "check_against_measurements": "This method missed its check: for six elements, differences between mean shifts were 0.32 V off, where 0.25 was allowed and predicting no change gives 0.44. That supports a large change's direction, and not its size. The other quantities are unchecked. No measured shift was compared for Be. No measured shift was compared for Ra.", "limits": "There is no silicon channel, gate metal or fixed charge, and the layer was put at the interface by hand. The potentials have no explicit long-range electrostatics. PET-MAD's energies favour large dipoles more than r²SCAN's do, so it probably exaggerates differences between layers. The slab's free faces can set its gap. The melt's height is fixed by an assumed volume for each oxide, which the added thickness mostly repeats.", "note": "This is one small glass. Its step scatters from glass to glass by 0.6 to 1.2 V, depending on the layer, so only the mean of many is a prediction. A state's shares are as the DFT code divides it among the atoms, and another division would give other shares.", "zero_of_the_shifts": "The blank only adds HfO₂ to HfO₂, which should shift nothing, yet its vacuum step lies 0.26 ± 0.05 V from that of the stack with no layer, for an unknown cause. So the zero of these shifts is unsure by about that much, and those from the blank were mostly more negative than the measured ones.", "threshold_shift_of_all_cells_V": {"mean": -0.628, "standard_error": 0.077, "cells": 128, "mean_from_the_stack_with_no_layer": -0.363}, "r2SCAN": {"vacuum_step_hafnia_less_silica_eV": -1.819, "slab_gap_eV": 3.901, "highest_filled_state_shares": {"Si": 0.0, "O": 0.93, "Hf": 0.05, "Be": 0.0, "Ra": 0.02}, "lowest_empty_state_shares": {"Si": 0.0, "O": 0.39, "Hf": 0.61, "Be": 0.0, "Ra": 0.0}, "threshold_shift_V": 0.346, "largest_force_left_eV_per_angstrom": 0.306, "dopants": {"Be": {"effective_coordination_number": 3.53, "oxygen_bond_angstrom": 1.594, "share_of_its_oxygens_on_Si": 0.77, "share_of_its_oxygens_on_Hf": 0.23}, "Ra": {"effective_coordination_number": 8.13, "oxygen_bond_angstrom": 2.979, "share_of_its_oxygens_on_Si": 0.55, "share_of_its_oxygens_on_Hf": 0.58}}, "Si_O_Si_bridges": 41, "oxygens_on_one_Si": 14, "O_O_bonds": 0}, "structure_from_the_learned_potentials": {"cell_angstrom": [10.5, 10.5, 29.0], "elements": "Si Si O O O O O Si O O Si O O O Si O O O Si O O Si Si O O O O Si O O O O Si O Si O Si O Si O O O O O Si O Si Si Si O O Si Si O O O O O O Si O O O O O Si O Si Si O Si O O O O Hf O Hf Hf Hf O O O O O O Hf Hf Hf O O O Hf Hf Hf O O O O O Hf O O O O Hf Hf O O Hf O Hf O O O Hf Hf O O O Hf Hf O O Hf O Hf Hf O Hf O Hf O O O O O O O O O O O O O Be Ra Ra O O Be Be O O O Ra O Be O Ra", "tags": "0001110101000000110010010001101100011110110111111000000001011011000101102221221221121121121221121121222211112222121212121211112221221111111122221111111111111111", "positions_angstrom": [[7.484, 8.54, 6.344], [7.099, 0.85, 6.333], [1.597, 6.34, 6.002], [5.54, 0.184, 12.307], [5.145, 4.348, 12.133], [8.146, 10.25, 11.783], [4.735, 9.194, 9.011], [1.589, 9.558, 13.125], [6.748, 2.186, 5.467], [9.133, 3.893, 10.354], [2.865, 2.581, 6.469], [6.34, 3.605, 7.577], [8.898, 7.745, 6.391], [1.711, 3.65, 6.033], [1.023, 4.974, 6.644], [5.766, 0.5, 7.233], [2.834, 8.697, 17.087], [6.254, 2.854, 14.087], [5.43, 6.338, 6.108], [4.28, 2.982, 5.829], [6.985, 2.177, 11.61], [6.027, 9.98, 8.483], [9.657, 0.68, 8.163], [1.377, 3.178, 10.252], [5.428, 6.012, 7.723], [2.886, 7.628, 7.959], [1.308, 4.886, 8.246], [3.711, 4.822, 11.498], [8.866, 6.311, 10.721], [9.919, 5.189, 6.452], [6.569, 0.296, 9.771], [9.21, 5.953, 16.573], [6.574, 5.019, 8.36], [10.076, 2.051, 8.957], [5.82, 3.424, 6.036], [0.214, 10.177, 12.419], [6.764, 0.558, 11.328], [3.697, 2.054, 13.147], [2.246, 7.351, 11.3], [6.456, 7.503, 5.678], [3.521, 4.412, 9.938], [10.071, 8.391, 10.868], [7.07, 8.876, 7.892], [1.701, 7.96, 12.723], [6.404, 3.468, 12.626], [6.651, 4.842, 9.926], [8.931, 4.333, 16.718], [4.164, 0.54, 13.179], [9.657, 9.921, 11.12], [3.097, 2.569, 8.069], [2.08, 8.963, 5.873], [1.762, 10.338, 6.703], [2.645, 7.499, 6.354], [8.332, 1.097, 7.353], [2.472, 10.2, 8.147], [7.482, 9.965, 5.533], [10.321, 6.966, 8.403], [2.542, 8.605, 10.327], [4.007, 6.961, 5.665], [10.14, 6.982, 10.054], [2.928, 10.209, 12.516], [2.395, 1.121, 5.948], [9.516, 10.284, 9.522], [3.594, 6.474, 11.571], [0.201, 0.15, 7.033], [9.241, 6.435, 7.281], [7.943, 5.784, 7.973], [10.311, 2.794, 10.32], [3.154, 8.936, 8.881], [1.073, 6.407, 10.68], [2.317, 3.762, 9.05], [5.884, 4.93, 5.38], [5.515, 4.209, 21.603], [5.517, 7.71, 21.597], [8.042, 0.716, 21.797], [5.726, 7.82, 19.458], [8.04, 7.714, 21.794], [4.258, 0.709, 23.181], [4.687, 0.451, 19.731], [9.508, 4.212, 23.192], [2.788, 7.706, 21.788], [1.599, 3.126, 14.618], [6.782, 6.101, 19.969], [0.268, 0.722, 21.599], [6.278, 1.712, 19.26], [1.992, 5.895, 19.938], [4.26, 4.207, 23.186], [3.344, 0.012, 16.288], [2.892, 4.038, 19.428], [5.548, 2.461, 23.56], [2.409, 4.257, 17.562], [0.264, 4.21, 21.609], [9.508, 7.712, 23.181], [6.202, 5.253, 18.142], [0.735, 0.784, 19.275], [3.109, 2.455, 23.615], [3.56, 2.071, 16.291], [3.608, 1.965, 19.165], [0.3, 9.464, 23.543], [1.486, 0.87, 17.35], [1.677, 9.46, 22.076], [0.266, 7.708, 21.599], [2.792, 0.712, 21.79], [3.11, 9.457, 23.601], [7.952, 4.3, 18.051], [7.506, 0.45, 18.182], [5.105, 2.421, 17.545], [5.703, 4.149, 16.443], [8.359, 5.967, 23.614], [9.512, 0.713, 23.184], [5.519, 0.72, 21.601], [1.673, 2.46, 22.089], [9.354, 0.704, 18.769], [5.548, 9.46, 23.548], [9.761, 2.012, 11.643], [6.924, 5.962, 22.086], [2.515, 7.805, 19.008], [8.04, 4.213, 21.806], [1.499, 6.5, 15.214], [3.11, 5.962, 23.612], [8.044, 7.658, 16.156], [6.927, 9.464, 22.084], [1.38, 2.621, 19.93], [0.744, 7.564, 18.041], [1.016, 8.078, 16.107], [4.85, 4.037, 18.904], [4.257, 7.707, 23.176], [1.672, 5.957, 22.088], [8.361, 9.463, 23.612], [1.556, 2.807, 16.507], [0.299, 5.964, 23.56], [6.924, 2.463, 22.091], [10.247, 3.481, 17.087], [6.896, 1.826, 16.664], [6.649, 7.182, 17.646], [6.711, 9.61, 19.739], [4.076, 9.037, 19.723], [7.314, 7.128, 14.543], [1.556, 9.553, 19.884], [8.264, 3.791, 15.372], [8.361, 2.462, 23.62], [5.548, 5.961, 23.553], [0.3, 2.459, 23.563], [2.789, 4.208, 21.803], [7.645, 9.609, 16.746], [6.791, 3.266, 15.509], [8.3, 0.462, 14.588], [9.783, 5.883, 19.452], [2.623, 4.373, 12.606], [7.807, 4.257, 12.376], [8.51, 3.012, 11.563], [2.552, 3.034, 13.391], [9.72, 8.506, 15.371], [4.867, 0.209, 17.646], [4.27, 6.69, 18.622], [3.854, 5.648, 14.913], [1.67, 9.707, 14.769], [8.04, 5.034, 10.57], [4.465, 10.427, 14.662], [9.692, 5.873, 13.507]]}, "structure_after_r2SCAN": {"cell_angstrom": [10.5, 10.5, 29.0], "elements": "Si Si O O O O O Si O O Si O O O Si O O O Si O O Si Si O O O O Si O O O O Si O Si O Si O Si O O O O O Si O Si Si Si O O Si Si O O O O O O Si O O O O O Si O Si Si O Si O O O O Hf O Hf Hf Hf O O O O O O Hf Hf Hf O O O Hf Hf Hf O O O O O Hf O O O O Hf Hf O O Hf O Hf O O O Hf Hf O O O Hf Hf O O Hf O Hf Hf O Hf O Hf O O O O O O O O O O O O O Be Ra Ra O O Be Be O O O Ra O Be O Ra", "tags": "0001110101000000110010010001101100011110110111111000000001011011000101102221221221121121121221121121222211112222121212121211112221221111111122221111111111111111", "positions_angstrom": [[7.484, 8.54, 6.344], [7.099, 0.85, 6.333], [1.597, 6.34, 6.002], [5.549, 0.244, 12.178], [5.11, 4.389, 12.133], [8.209, 10.355, 11.755], [4.735, 9.194, 9.011], [1.617, 9.652, 12.915], [6.748, 2.186, 5.467], [9.052, 3.913, 10.177], [2.865, 2.581, 6.469], [6.34, 3.605, 7.577], [8.898, 7.745, 6.391], [1.711, 3.65, 6.033], [1.023, 4.974, 6.644], [5.766, 0.5, 7.233], [2.835, 8.844, 16.796], [6.365, 2.8, 13.915], [5.43, 6.338, 6.108], [4.28, 2.982, 5.829], [6.994, 2.251, 11.444], [6.027, 9.98, 8.483], [9.657, 0.68, 8.163], [1.356, 3.202, 10.231], [5.428, 6.012, 7.723], [2.886, 7.628, 7.959], [1.308, 4.886, 8.246], [3.667, 4.819, 11.498], [8.867, 6.297, 10.721], [9.919, 5.189, 6.452], [6.634, 0.288, 9.731], [9.042, 6.078, 16.256], [6.574, 5.019, 8.36], [10.076, 2.051, 8.957], [5.82, 3.424, 6.036], [0.279, 10.306, 12.187], [6.81, 0.611, 11.28], [3.665, 2.07, 13.022], [2.229, 7.344, 11.27], [6.456, 7.503, 5.678], [3.511, 4.422, 9.93], [10.066, 8.364, 10.864], [7.07, 8.876, 7.892], [1.688, 8.031, 12.652], [6.41, 3.503, 12.505], [6.597, 4.893, 9.927], [8.98, 4.456, 16.499], [4.165, 0.568, 13.004], [9.638, 9.881, 11.041], [3.097, 2.569, 8.069], [2.08, 8.963, 5.873], [1.762, 10.338, 6.703], [2.645, 7.499, 6.354], [8.332, 1.097, 7.353], [2.472, 10.2, 8.147], [7.482, 9.965, 5.533], [10.321, 6.966, 8.403], [2.507, 8.584, 10.292], [4.007, 6.961, 5.665], [10.126, 6.959, 10.049], [2.961, 10.24, 12.269], [2.395, 1.121, 5.948], [9.511, 10.236, 9.464], [3.574, 6.48, 11.578], [0.201, 0.15, 7.033], [9.241, 6.435, 7.281], [7.943, 5.784, 7.973], [10.279, 2.873, 10.288], [3.154, 8.936, 8.881], [1.056, 6.378, 10.69], [2.317, 3.765, 9.041], [5.884, 4.93, 5.38], [5.527, 4.432, 21.256], [5.53, 7.933, 21.249], [8.055, 0.939, 21.45], [5.706, 8.007, 19.092], [8.052, 7.937, 21.447], [4.271, 0.932, 22.833], [4.695, 0.662, 19.388], [9.521, 4.435, 22.845], [2.801, 7.929, 21.44], [1.312, 2.877, 14.334], [6.83, 6.329, 19.633], [0.28, 0.945, 21.251], [6.284, 1.88, 18.92], [1.97, 6.102, 19.62], [4.272, 4.43, 22.838], [3.301, 0.172, 16.059], [2.986, 4.302, 19.093], [5.561, 2.684, 23.213], [2.57, 4.452, 17.24], [0.276, 4.432, 21.262], [9.521, 7.936, 22.834], [6.325, 5.412, 17.816], [0.717, 1.028, 18.979], [3.121, 2.678, 23.267], [3.581, 2.228, 15.971], [3.644, 2.195, 18.814], [0.312, 9.687, 23.196], [1.451, 1.1, 17.049], [1.689, 9.683, 21.728], [0.279, 7.931, 21.251], [2.805, 0.935, 21.442], [3.122, 9.68, 23.254], [8.023, 4.373, 17.842], [7.529, 0.597, 17.819], [5.139, 2.627, 17.206], [5.864, 4.311, 16.124], [8.371, 6.19, 23.266], [9.524, 0.936, 22.836], [5.532, 0.942, 21.254], [1.685, 2.682, 21.741], [9.351, 0.963, 18.449], [5.56, 9.683, 23.2], [9.775, 2.274, 11.73], [6.937, 6.185, 21.738], [2.492, 8.0, 18.7], [8.052, 4.436, 21.459], [1.721, 6.544, 15.038], [3.122, 6.185, 23.264], [7.994, 7.855, 15.734], [6.94, 9.687, 21.737], [1.443, 2.837, 19.606], [0.725, 7.734, 17.727], [1.041, 8.113, 15.781], [4.952, 4.239, 18.579], [4.27, 7.93, 22.828], [1.684, 6.18, 21.741], [8.374, 9.686, 23.265], [1.645, 3.008, 16.244], [0.311, 6.187, 23.212], [6.937, 2.686, 21.743], [10.395, 3.794, 16.891], [6.936, 1.971, 16.39], [6.591, 7.373, 17.284], [6.729, 9.787, 19.4], [4.076, 9.248, 19.39], [6.866, 7.36, 14.347], [1.551, 9.789, 19.55], [8.439, 3.746, 15.165], [8.373, 2.685, 23.272], [5.56, 6.184, 23.205], [0.313, 2.682, 23.215], [2.801, 4.431, 21.456], [7.898, 9.78, 16.41], [6.932, 3.233, 15.295], [9.308, 1.033, 14.368], [9.738, 6.116, 19.166], [2.542, 4.373, 12.553], [7.78, 4.352, 12.242], [8.462, 3.121, 11.447], [2.493, 3.015, 13.283], [9.786, 8.3, 14.827], [4.886, 0.378, 17.33], [4.221, 6.849, 18.394], [4.436, 6.397, 14.549], [1.582, 9.892, 14.54], [7.979, 5.068, 10.605], [4.364, 10.364, 14.458], [10.128, 5.66, 13.38]]}, "run_times": ["melt and quench of 2 cells with the learned potential PET-MAD, 64 runs (160 atoms): 2,158 to 6,108 s each on 4 vCPUs (AMD EPYC, Intel Xeon).", "r²SCAN relaxation, 128 runs (160 atoms): 242 to 1,417 s each on 16 vCPUs (AMD EPYC, Intel Xeon).", "HSE06 single point, 4 runs (160 atoms): 644 to 973 s each on 16 vCPUs (AMD EPYC, Intel Xeon)."]}